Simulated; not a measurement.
{"formula": "NbHTeS", "space_group": "R3m", "property": "relaxed structure and formation energy", "method": {"name": "r²SCAN+rVV10", "program": "dft", "known_error": "On layered crystals in our tests, it missed measured formation enthalpies by 0.08 eV per atom and volumes by 1.9% on average. Its competing phases and elements may have used any of our builds. Put on one zero, their energies agreed within 0.13 meV per atom in nine of ten, but about one magnetic run in fifty ended in another state."}, "notes": ["A learned potential took the relaxation's first steps, and DFT finished it. No distortion of lower symmetry was looked for, except any that an order of spins or orbitals brings, so the crystal may be unstable against one.", "The values with spin–orbit coupling rest on a further run, with no atom moved. All the others leave it out.", "The hull is built from a list of measured and predicted phases of these elements, in the same method. Most of those were relaxed by a learned potential and then loosely by DFT, which in a few left the potential's cell as it was.", "In our tests the cohesive energies of 22 transition metals missed by 0.4 eV per atom on average, and a compound carries its elements' errors in proportion.", "The formation energy leaves out zero-point energy, which matters with so much hydrogen.", "Our list of phases has no other structure of this formula, so none was compared.", "The gap in r²SCAN+rVV10 is typically 20 to 30% too narrow, by our tests.", "With spin–orbit coupling a gap in r²SCAN+rVV10 is usually too narrow, so it needn't be nearer the real one than the gap without."], "structure": {"cell": {"a": 3.462, "c": 20.462}, "sites": [["Nb", "3a", 0, 0, 0], ["H", "3a", 0, 0, 0.3407], ["Te", "3a", 0, 0, 0.7651], ["S", "3a", 0, 0, 0.591]], "relaxed_in": "r²SCAN+rVV10", "before_relaxation": {"source": "a calculated one from the Alexandria database", "space_group": "R3m", "cell": {"a": 3.482, "c": 21.508}, "sites": [["Nb", "3a", 0, 0, 0], ["H", "3a", 0, 0, 0.3413], ["Te", "3a", 0, 0, 0.761], ["S", "3a", 0, 0, 0.5943]]}}, "values": {"formation_energy_eV_per_atom": -0.769, "energy_above_hull_meV_per_atom": 8, "cohesive_energy_eV_per_atom": 4.44, "band_gap_eV": 1.27, "gap_is_direct": false, "least_direct_gap_eV": 1.76, "density_g_per_cm3": 5.95, "volume_Å3_per_atom": 17.7, "magnetic_order": "none", "formation_energy_with_spin_orbit_eV_per_atom": -0.766, "band_gap_with_spin_orbit_eV": 1.15, "least_direct_gap_with_spin_orbit_eV": 1.69, "dimensions_of_bonding": 2, "is_polar": true, "nearest_neighbours_Å": {"Nb–H": 2.0, "Nb–S": 2.53, "H–Te": 2.73}, "neighbours": {"Nb": "3 H at 2.00 Å, 3 S at 2.53 Å and 3 Te at 2.84 Å", "H": "3 Nb at 2.00 Å", "Te": "3 H at 2.73 Å and 3 Nb at 2.84 Å", "S": "3 Nb at 2.53 Å"}, "shortest_distances_of_other_pairs_Å": {"Nb–Nb": 3.46}, "lowest_mixture_of_other_formulas": [{"formula": "NbHS2", "space_group": "R3m", "share_of_atoms": 0.5, "formation_energy_eV_per_atom": -0.999, "structure_is_from": "Alexandria"}, {"formula": "NbHTe2", "space_group": "R3m", "share_of_atoms": 0.5, "formation_energy_eV_per_atom": -0.556, "structure_is_from": "Alexandria"}], "energy_above_that_mixture_meV_per_atom": 8}, "notes_on_the_results": {"notes": ["Through its 3 H, 3 Te and 3 S, Nb shares faces with 6 Nb.", "The strongest bonds, judged by their lengths, form layers, and the shortest contact between those is Te–S at 3.82 Å.", "The formation energy is relative to bcc Nb, H₂ molecules, trigonal Te and orthorhombic S₈.", "No moments survive from a start with parallel spins.", "The band gap is indirect, from a point near k = (0.07, 0.02, 1.5) to a point near k = (0.19, 0.19, 0). The least direct gap lies at a point near k = (0.17, 0.17, 0). Here k is in the reciprocal axes of the conventional cell."]}, "run_times": {"relaxation_and_ground_state": ["The learned potential PET-MAD, first guess at the structure, which DFT may not use (4 atoms): 8 s on 4 vCPUs (AMD EPYC).", "r²SCAN+rVV10 single point, 2 runs (4 atoms): 8 s (196 k-points, spin-polarised) and 13 s (100 k-points) on 4 vCPUs (Intel Xeon).", "r²SCAN+rVV10 relaxation, 2 runs (4 atoms): 10 s (196 k-points, 7 steps) and 20 s (578 k-points, 4 steps) on 4 vCPUs (Intel Xeon).", "r²SCAN+rVV10 single point with band energies, 2 runs (4 atoms, 196 k-points): 7 s (bands at 51 k-points) and 9 s (bands at 96 k-points) on 4 vCPUs (Intel Xeon).", "r²SCAN+rVV10+SOC single point with band energies (4 atoms, 100 k-points, bands at 12 k-points): 8 s on 4 vCPUs (Intel Xeon).", "r²SCAN+rVV10+SOC single point with band energies (4 atoms, 100 k-points, with a search for the band edges over many further k-points): 6 s on 16 vCPUs (Intel Xeon).", "Together these used 7.1 vCPU-minutes."]}}